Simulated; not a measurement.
{"formula": "AmCl3", "space_group": "P6_3/m", "property": "relaxed structure and formation energy", "method": {"name": "r²SCAN", "program": "dft", "known_error": "On compounds of Pa to Cm in our tests, with or without rVV10, it missed over 50 measured formation enthalpies by 0.07 to 0.08 eV per atom and 147 volumes by 2.2% on average."}, "notes": ["DFT took every step of the relaxation. No distortion of lower symmetry was looked for, except any that an order of spins or orbitals brings, so the crystal may be unstable against one.", "The values with spin–orbit coupling rest on a further run, with no atom moved and the spins started along c. All the others leave it out. With Pa to Cm we haven't tested the coupling's effect on the formation energy, which can differ much between functionals.", "The hull is built from a list of measured and predicted phases of these elements, in the same method. Most of those were relaxed by a learned potential and then loosely by DFT, which in a few left the potential's cell as it was.", "In our tests the cohesive energies of Th to Cm missed by up to 1 eV per atom.", "The density takes Am's mass number as 243.", "Nearly all the compounds of Am from which the hull is built are copies of like elements' compounds, so a missing competing phase is likelier than usual.", "A partly filled 5f shell has several states in r²SCAN, and a calculation can end in one that is up to 0.1 eV per atom above the lowest, with another gap and another ranking of the magnetic orders. In our tests against measurement, r²SCAN bound trivalent americium too weakly, by about 0.8 eV for each Am atom, and tetravalent by 0.4. So it can make americium divalent where it really isn't.", "The moments on americium are the spins alone, without the orbital moment. In trivalent americium, the usual kind, the orbital moment cancels the spin, so americium may really have no moment.", "Americium has no stable isotope, so this crystal is radioactive.", "Its two gaps alone don't show whether spin–orbit coupling has inverted the bands.", "With spin–orbit coupling a gap in r²SCAN is usually too narrow, unless the bands are inverted, so it needn't be nearer the real one than the gap without.", "r²SCAN can choose the wrong magnetic order, or give one to a crystal that really has none."], "values": {"formation_energy_eV_per_atom": -2.318, "energy_above_hull_meV_per_atom": 0, "cohesive_energy_eV_per_atom": 3.86, "band_gap_eV": 0.39, "gap_is_direct": true, "least_direct_gap_eV": 0.39, "density_g_per_cm3": 5.73, "volume_Å3_per_atom": 25.32, "magnetic_order": "ferromagnetic", "kind_of_order_is_decided_in_this_method": true, "net_moment_μB_per_formula_unit": 6.0, "formation_energy_with_spin_orbit_eV_per_atom": -2.35, "band_gap_with_spin_orbit_eV": 0.24, "dimensions_of_bonding": 3, "is_polar": false, "nearest_neighbours_Å": {"Am–Cl": 2.89}, "neighbours": {"Am": "9 Cl (6 at 2.89 and 3 at 2.92 Å) [AmCl₉ tricapped trigonal prism]", "Cl": "3 Am (2 at 2.89 and 1 at 2.92 Å)"}, "lowest_mixture_of_other_formulas": [{"formula": "Am2Cl5", "space_group": "C2/c", "share_of_atoms": 0.583, "formation_energy_eV_per_atom": -2.492, "structure_is_by_analogy": true}, {"formula": "AmCl4", "space_group": "P-1", "share_of_atoms": 0.417, "formation_energy_eV_per_atom": -1.838, "structure_is_by_analogy": true}], "energy_above_that_mixture_meV_per_atom": -98}, "measured": ["Measured at an unlisted temperature: a = 7.382 Å and c = 4.214 Å (Burns and Peterson, Acta Crystallographica B 26, 1885, 1970; COD 2106266). The relaxed volume is 1.9% larger. In the measured cell, the relaxed fractional coordinates put every atom within 0.02 Å of its measured place.", "The measured melting point is 988 K (quoted by Wikipedia).", "Measured: density 5.78 g/cm³.", "Measured: density 5.78 g/cm³ (hexagonal, 293 K).", "Measured: formation enthalpy -978 kJ/mol (solution calorimetry).", "Measured: formation enthalpy -977.8 kJ/mol (298.15 K).", "Measured: volume 24.86 Å³/atom (diffraction)."], "structure": {"cell": {"a": 7.425, "c": 4.243}, "sites": [["Am", "2c", "1/3", "2/3", 0.25], ["Cl", "6h", 0.3894, 0.0855, 0.25]], "relaxed_in": "r²SCAN", "before_relaxation": {"source": "a measured one from the Crystallography Open Database", "space_group": "P6_3/m", "cell": {"a": 7.382, "c": 4.214}, "sites": [["Am", "2c", "1/3", "2/3", 0.25], ["Cl", "6h", 0.3877, 0.0858, 0.25]]}}, "notes_on_the_results": {"notes": ["The formation energy is relative to distorted double hcp Am (antiferromagnetic in r²SCAN, unlike the real metal) and Cl₂ molecules.", "Another structure of this formula, one built by analogy with a form of EuCl₃, in space group Pm, lies 1 meV per atom below the crystal, which counts as a tie, and has nearly the same volume.", "The relaxed crystal is itself among the listed phases, and the Materials Project or the COD lists a sample in its space group.", "A distortion to a lower symmetry strains the crystal by up to 0.7% and shifts atoms by up to 0.04 Å, which is averaged out in the structure that is given. Before that averaging, Am has 9 Cl at 2.87 to 2.96 Å.", "The band gap is direct, at M. Both edges of the gap belong to the majority spin. r²SCAN puts the filled 5f levels of americium too high and the empty ones too low, so the real gap may be much wider than r²SCAN's, as it was by 1.5 to 2 eV in our tests of three dioxides."]}, "run_times": {"relaxation_and_ground_state": ["r²SCAN single point, 15 runs (8 atoms, spin-polarised): from 15 s to 61 s (both of those: 112 k-points, light settings) on 4 vCPUs, summing to 7.0 min.", "r²SCAN single point, 12 runs (spin-polarised): from 14 s (16 atoms, 48 k-points, light settings) to 55 s (16 atoms, 180 k-points, light settings) on 16 vCPUs (AMD EPYC), summing to 4.9 min.", "r²SCAN relaxation, 3 runs (spin-polarised): from 28 s (8 atoms, 225 k-points, 4 steps) to 1.7 min (8 atoms, 96 k-points, 12 steps) on 16 vCPUs (AMD EPYC), summing to 3.3 min.", "r²SCAN single point with band energies, 2 runs (8 atoms, 180 k-points, spin-polarised): 18 s (bands at 20 k-points) and 31 s (bands at 185 k-points) on 16 vCPUs (AMD EPYC).", "r²SCAN+SOC single point with band energies, 2 runs (8 atoms, 60 k-points): 78 s (bands at 16 k-points) and 2.7 min (with a search for the band edges over many further k-points) on 16 vCPUs (AMD EPYC).", "Together these used 3.9 vCPU-hours."]}}